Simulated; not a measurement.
{"formula": "Co2AsTe", "space_group": "P-6m2", "property": "relaxed structure and formation energy", "method": {"name": "r²SCAN", "program": "dft", "known_error": "On magnetic metals in our tests, it missed measured formation enthalpies by 0.08 eV per atom and volumes by 2% on average. Its competing phases and elements may have used any of our builds. Put on one zero, their energies agreed within 0.13 meV per atom in nine of ten, but about one magnetic run in fifty ended in another state."}, "notes": ["A learned potential took the relaxation's first steps, and DFT finished it. No distortion of lower symmetry was looked for, except any that an order of spins or orbitals brings, so the crystal may be unstable against one.", "The values with spin–orbit coupling rest on a further run, with no atom moved and the spins started along c. All the others leave it out.", "The hull is built from a list of measured and predicted phases of these elements, in the same method. Most of those were relaxed by a learned potential and then loosely by DFT, which in a few left the potential's cell as it was.", "In our tests the cohesive energies of 22 transition metals missed by 0.4 eV per atom on average, and a compound carries its elements' errors in proportion.", "The states at the Fermi level are averaged over about 0.1 eV.", "Our list of phases has no other structure of this formula, so none was compared.", "r²SCAN can give a metal moments that are too large, or that the real one lacks, and can choose the wrong order.", "r²SCAN puts the magnetic metals Cr, Fe and Co too low in energy beside many of their compounds, so this crystal's energy above the hull may be too high."], "structure": {"cell": {"a": 3.876, "c": 5.086}, "sites": [["Co", "2g", 0, 0, 0.2318], ["As", "1c", "1/3", "2/3", 0], ["Te", "1f", "2/3", "1/3", 0.5]], "relaxed_in": "r²SCAN", "before_relaxation": {"source": "a calculated one from the Alexandria database", "space_group": "P-6m2", "cell": {"a": 3.742, "c": 5.158}, "sites": [["Co", "2g", 0, 0, 0.2363], ["As", "1c", "1/3", "2/3", 0], ["Te", "1f", "2/3", "1/3", 0.5]]}}, "values": {"formation_energy_eV_per_atom": -0.04, "energy_above_hull_meV_per_atom": 127, "cohesive_energy_eV_per_atom": 3.69, "band_gap_eV": 0.0, "states_at_fermi_level_per_eV_per_atom": 0.52, "unenhanced_sommerfeld_coefficient_mJ_per_K2_per_mol_of_atoms": 1.23, "density_g_per_cm3": 8.04, "volume_Å3_per_atom": 16.55, "magnetic_order": "ferromagnetic", "kind_of_order_is_decided_in_this_method": true, "net_moment_μB_per_formula_unit": 2.51, "formation_energy_with_spin_orbit_eV_per_atom": -0.036, "band_gap_with_spin_orbit_eV": 0.0, "states_at_fermi_level_with_spin_orbit_per_eV_per_atom": 0.52, "dimensions_of_bonding": 3, "is_polar": false, "nearest_neighbours_Å": {"Co–Co": 2.36, "Co–As": 2.53, "Co–Te": 2.62}, "neighbours": {"Co": "2 Co at 2.36 and 2.73 Å, 3 As at 2.53 Å and 3 Te at 2.62 Å [CoAs₃Te₃ octahedron, angles 82 to 100°]", "As": "6 Co at 2.53 Å", "Te": "6 Co at 2.62 Å"}, "lowest_mixture_of_other_formulas": [{"formula": "CoAsTe", "space_group": "P2_1/c", "share_of_atoms": 0.75, "formation_energy_eV_per_atom": -0.222, "structure_is_by_analogy": true}, {"formula": "Co", "share_of_atoms": 0.25}], "energy_above_that_mixture_meV_per_atom": 127}, "notes_on_the_results": {"notes": ["Through its 3 As and 3 Te, Co shares faces with 2 Co, edges with 6 Co, and corners with 12 Co (Co–As/Te–Co 127 to 129°).", "The formation energy is relative to ferromagnetic fcc Co (lower in r²SCAN than its usual form), black As (not its usual form) and trigonal Te."]}, "run_times": {"relaxation_and_ground_state": ["The learned potential PET-OMat, first guess at the structure, which DFT may not use (4 atoms): 9 s on 4 vCPUs (AMD EPYC).", "r²SCAN single point, 36 runs: from 7 s (4 atoms, 700 k-points, spin-polarised, light settings) to 30 s (8 atoms, 432 k-points, spin-polarised, light settings) on 4 vCPUs (Intel Xeon), summing to 9.7 min.", "r²SCAN single point, 5 runs (spin-polarised): from 28 s (8 atoms, 675 k-points) to 2.8 min (16 atoms, 1,300 k-points) on 16 vCPUs, summing to 5.0 min.", "r²SCAN relaxation, 6 runs (4 atoms): from 8 s (700 k-points, spin-polarised, 2 steps) to 34 s (700 k-points, spin-polarised, 6 steps) on 4 vCPUs, summing to 2.1 min.", "r²SCAN relaxation, 15 runs: from 13 s (4 atoms, 4,212 k-points, 6 steps) to 99 s (8 atoms, 2,600 k-points, spin-polarised, 4 steps) on 16 vCPUs (Intel Xeon), summing to 9.1 min.", "r²SCAN single point with band energies (4 atoms, 3,900 k-points, bands at 255 k-points, spin-polarised): 25 s on 16 vCPUs (Intel Xeon).", "r²SCAN single point with density of states (4 atoms, 2,700 k-points, spin-polarised): 26 s on 4 vCPUs (AMD EPYC).", "r²SCAN+SOC single point with density of states (4 atoms, 2,700 k-points): 52 s on 16 vCPUs (Intel Xeon).", "Together these used 4.9 vCPU-hours."]}}